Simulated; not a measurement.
{"formula": "SrRhZn", "space_group": "Pnma", "property": "Bader charges", "method": {"name": "r²SCAN, with Bader's analysis of the density", "program": "our DFT code", "known_error": "In our tests on over 100 crystals, our DFT code's and VASP's mean charges of an element differed by 0.01 e in the median, and by about 0.3 e at most, in perchlorates, where our DFT code's match a calculation with all the electrons."}, "notes": ["A Bader charge is not an oxidation state: in a salt it's usually smaller, and in an alloy it also counts how the atoms share the space.", "Our own script averages the atoms' charges, and gives any maximum of the density on a bond between two like atoms of a non-metal or metalloid to those atoms.", "Electrons between the atoms, as in an electride, count as an atom's unless the density has a maximum there."], "caution": "The crystal's structure or ground state is in some doubt; see the notes after the results.", "values": {"mean_charges_e": {"Sr": 1.29, "Rh": -1.17, "Zn": -0.12}, "mean_basin_volumes_Å3": {"Sr": 18.5, "Rh": 26.6, "Zn": 18.1}}, "structure": {"cell": {"a": 7.476, "b": 4.513, "c": 7.49}, "sites": [["Sr", "4c", 0.0098, 0.25, 0.1917], ["Rh", "4c", 0.3228, 0.25, 0.9138], ["Zn", "4c", 0.1743, 0.25, 0.5897]], "relaxed_in": "r²SCAN", "starting_structure": "a calculated one from the Alexandria database"}, "ground_state": {"method": "r²SCAN", "program": "our DFT code", "energy_above_hull_meV_per_atom": 61, "magnetic_order": "none"}, "notes_on_the_results": {"notes": ["The remaining notes are on the crystal's structure and ground state.", "Another structure of this formula, one built by analogy with a form of BaRhZn, in space group P4/nmm, lies 50 meV per atom below the crystal."]}, "run_times": {"this_property": ["Our DFT code, r²SCAN single point with Bader charges (12 atoms, 350 k-points): 9 s on 16 vCPUs (AMD EPYC)."]}}